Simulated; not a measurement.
{"formula": "C17H17ClIN3O", "space_group": "Cc", "property": "orbital make-up of the electronic states", "method": {"name": "r²SCAN+rVV10, with Löwdin's projections of the states", "program": "our DFT code", "known_error": "In our tests on 61 crystals, our DFT code and VASP agreed within 0.05 eV on a centre and 1 point on a share nine times in ten, but another choice of orbitals often changes a share by 10 to 60% of itself, and typically moves a centre by 0.1 eV, or by 0.3 for an early metal's d and 0.7 for a metal's p."}, "notes": ["Our DFT code projects the states on free atoms' orbitals, made orthogonal by Löwdin's method, and our own script averages over energy, so counts and shares are approximate.", "A shell's centre is the mean energy of the middle 80% of its filled states, over all its element's atoms, and its marks are the means around their 10% and 90% points. Its count includes its share of the bonds, so a formally empty shell has one too.", "What a shell has below the lowest energy that is counted, as in the 2s bands of N, O and F, is left out, so its count can be short.", "Energies are from the valence-band top, and states are counted down to −12 eV. A shell may have gaps between its marks, so its centre is a mean and needn't be a level. Weight in a distant band can pull a mark far out, and the centre too.", "The shares of the highest filled and the lowest empty state are means over any states that are degenerate with them. Those within 0.3 eV can differ, since a flatter band nearby can outweigh that state.", "The rest of the states lies in shells that aren't named, such as most elements' outer s, or in no orbital, as between the atoms.", "These states are calculated without spin–orbit coupling, which would split I 5p.", "The remaining notes are on the crystal's structure and ground state.", "In a crystal of molecules, the gap in r²SCAN+rVV10 was typically 35 to 45% narrower than by G₀W₀ in our tests.", "With spin–orbit coupling a gap in r²SCAN+rVV10 is usually too narrow, so it needn't be nearer the real one than the gap without."], "caution": "The crystal's structure or ground state is in some doubt; see the notes after the results.", "values": {"filled_shells": {"C 2p": {"electrons_per_atom": 2.8, "centre_eV": -5.43, "lower_mark_eV": -9.7, "upper_mark_eV": -1.5}, "H 1s": {"electrons_per_atom": 0.7, "centre_eV": -6.19, "lower_mark_eV": -9.9, "upper_mark_eV": -3.4}, "O 2p": {"electrons_per_atom": 4.2, "centre_eV": -5.22, "lower_mark_eV": -9.0, "upper_mark_eV": -1.7}, "N 2p": {"electrons_per_atom": 2.5, "centre_eV": -5.94, "lower_mark_eV": -9.3, "upper_mark_eV": -2.7}, "I 5p": {"electrons_per_atom": 5.8, "centre_eV": -0.1, "lower_mark_eV": -0.2, "upper_mark_eV": 0.0}, "Cl 3p": {"electrons_per_atom": 5.1, "centre_eV": -3.43, "lower_mark_eV": -6.7, "upper_mark_eV": -1.5}}, "shares_within_0.3_eV_of_the_valence_band_top_percent": {"I 5p": 92, "C 2p": 4, "H 1s": 1, "the rest": 2}, "shares_within_0.3_eV_of_the_conduction_band_bottom_percent": {"N 2p": 75, "C 2p": 15, "H 1s": 5, "the rest": 4}, "shares_of_the_highest_filled_state_percent": {"I 5p": 90, "C 2p": 6, "Cl 3p": 1, "N 2p": 1, "the rest": 1}, "shares_of_the_lowest_empty_state_percent": {"N 2p": 74, "C 2p": 15, "H 1s": 5, "the rest": 5}}, "structure": {"cell": {"a": 11.208, "b": 18.67, "c": 9.362, "beta": 115.14}, "sites": [["C", "4a", 0.0236, 0.0182, 0.0144], ["C", "4a", -0.0042, 0.4213, 0.2898], ["C", "4a", 0.1035, 0.1342, 0.9802], ["C", "4a", 0.1148, 0.0601, 0.9875], ["C", "4a", 0.1231, 0.171, 0.4941], ["C", "4a", 0.16, 0.4576, 0.1843], ["C", "4a", 0.1713, 0.1768, 0.6569], ["C", "4a", 0.1941, 0.1362, 0.4238], ["C", "4a", 0.2428, 0.4187, 0.1403], ["C", "4a", 0.2839, 0.2874, 0.1335], ["C", "4a", 0.2924, 0.1463, 0.751], ["C", "4a", 0.3407, 0.4413, 0.0822], ["C", "4a", 0.3157, 0.1065, 0.5196], ["C", "4a", 0.3653, 0.1111, 0.6834], ["C", "4a", 0.4089, 0.3736, 0.528], ["C", "4a", 0.4213, 0.448, 0.5357], ["C", "4a", 0.5, 0.3327, 0.5], ["H", "4a", 0.0339, 0.0395, 0.5187], ["H", "4a", 0.0316, 0.3992, 0.4089], ["H", "4a", 0.1766, 0.1657, 0.9621], ["H", "4a", 0.1957, 0.0343, 0.9733], ["H", "4a", 0.1418, 0.4856, 0.6869], ["H", "4a", 0.116, 0.2068, 0.7077], ["H", "4a", 0.1552, 0.1322, 0.2966], ["H", "4a", 0.2621, 0.2412, 0.1885], ["H", "4a", 0.2453, 0.2808, 0.0057], ["H", "4a", 0.3211, 0.4148, 0.9695], ["H", "4a", 0.3291, 0.3491, 0.5468], ["H", "4a", 0.3329, 0.1507, 0.8787], ["H", "4a", 0.3899, 0.2957, 0.1842], ["H", "4a", 0.3722, 0.0809, 0.464], ["H", "4a", 0.4402, 0.4266, 0.169], ["H", "4a", 0.4911, 0.2747, 0.4957], ["H", "4a", 0.4902, 0.0202, 0.7963], ["O", "4a", 0.3274, 0.4835, 0.5647], ["N", "4a", 0.0961, 0.4082, 0.2314], ["N", "4a", 0.1319, 0.3421, 0.2198], ["N", "4a", 0.2213, 0.3496, 0.1646], ["I", "4a", 0.0168, 0.3654, 0.7341], ["Cl", "4a", -0.0298, 0.2081, 0.3778]], "relaxed_in": "r²SCAN+rVV10", "starting_structure": "a measured one from the Crystallography Open Database"}, "ground_state": {"method": "r²SCAN+rVV10", "program": "our DFT code", "energy_above_hull_meV_per_atom": 277, "magnetic_order": "none"}, "notes_on_the_results": {"notes": ["The remaining notes are on the crystal's structure and ground state.", "The crystal's relaxation moved far from the starting structure.", "Its volume ends 6% smaller than in the measured structure from which it began. The calculation leaves out thermal and zero-point expansion."]}, "run_times": {"this_property": ["Our DFT code, r²SCAN+rVV10 single point with density of states (80 atoms, 3×3×3 k-mesh, 7×7×7 k-mesh for the density of states): 5.5 min on 16 vCPUs (AMD EPYC)."]}}